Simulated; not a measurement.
{"formula": "Rb3K2AuSb2", "space_group": "R-3m", "property": "Bader charges", "method": {"name": "r²SCAN+rVV10, with Bader's analysis of the density", "program": "our DFT code", "known_error": "In our tests on over 100 crystals, our DFT code's and VASP's mean charges of an element differed by 0.01 e in the median, and by about 0.3 e at most, in perchlorates, where our DFT code's match a calculation with all the electrons."}, "notes": ["A Bader charge is not an oxidation state: in a salt it's usually smaller, and in an alloy it also counts how the atoms share the space.", "Our own script averages the atoms' charges, and gives any maximum of the density on a bond between two like atoms of a non-metal or metalloid to those atoms.", "The values leave out spin–orbit coupling.", "The remaining notes are on the crystal's structure and ground state.", "The gap in r²SCAN+rVV10 is typically 20 to 30% too narrow, by our tests.", "With spin–orbit coupling a gap in r²SCAN+rVV10 is usually too narrow, so it needn't be nearer the real one than the gap without."], "values": {"mean_charges_e": {"Rb": 0.72, "K": 0.72, "Au": -0.86, "Sb": -1.37}, "mean_basin_volumes_Å3": {"Rb": 31.6, "K": 24.3, "Au": 38.0, "Sb": 60.0}}, "structure": {"cell": {"a": 6.016, "c": 28.842}, "sites": [["Rb", "3a", 0, 0, 0], ["Rb", "6c", 0, 0, 0.1362], ["K", "6c", 0, 0, 0.2841], ["Au", "3b", 0, 0, 0.5], ["Sb", "6c", 0, 0, 0.408]], "relaxed_in": "r²SCAN+rVV10", "starting_structure": "a calculated one from the Open Quantum Materials Database"}, "ground_state": {"method": "r²SCAN+rVV10", "program": "our DFT code", "energy_above_hull_meV_per_atom": 0, "magnetic_order": "none"}, "run_times": {"this_property": ["Our DFT code, r²SCAN+rVV10 single point with Bader charges (8 atoms, 196 k-points): 36 s on 4 vCPUs (Intel Xeon)."]}}